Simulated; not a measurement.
{"formula": "C4H7ONICl", "space_group": "P-1", "property": "relaxed structure and formation energy", "method": {"name": "r²SCAN+rVV10", "program": "dft", "known_error": "On molecular and organic crystals with hydrogen in our tests, none with a Hubbard U, it put 14 formation energies 0.1 eV per atom below their measured enthalpies, and made volumes 5% too small, on average. Its competing phases and elements may have used any of our builds. Put on one zero, their energies agreed within 0.13 meV per atom in nine of ten, but about one magnetic run in fifty ended in another state."}, "notes": ["A learned potential took the relaxation's first steps, and DFT finished it. No distortion of lower symmetry was looked for, except any that an order of spins or orbitals brings, so the crystal may be unstable against one.", "The values with spin–orbit coupling rest on a further run, with no atom moved. All the others leave it out.", "The hull is built from a list of measured and predicted phases of these elements, in the same method. Most of those were relaxed by a learned potential and then loosely by DFT, which in a few left the potential's cell as it was.", "The formation energy leaves out zero-point energy, which matters with so much hydrogen.", "The cohesive energy is relative to free atoms, and not to free molecules.", "An organic compound can lie far above the hull and still keep, since its bonds change only over high barriers.", "A label such as C1 counts that element's sites, in the structure's order.", "The formation energy is relative to graphite, H₂ molecules, O₂ molecules, N₂ molecules, solid I₂ and Cl₂ molecules.", "Our list of phases has no other structure of this formula, so none was compared.", "In a crystal of molecules, the gap in r²SCAN+rVV10 was typically 35 to 45% narrower than by G₀W₀ in our tests."], "structure": {"cell": {"a": 5.574, "b": 6.957, "c": 10.016, "alpha": 94.8, "beta": 105.97, "gamma": 107.57}, "sites": [["C", "2i", 0.0259, 0.31, 0.0358], ["C", "2i", 0.0601, 0.2942, 0.6616], ["C", "2i", 0.1023, 0.256, 0.8094], ["C", "2i", 0.1254, 0.5029, 0.1467], ["H", "2i", 0.1482, 0.7268, 0.3904], ["H", "2i", 0.1064, 0.4589, 0.2456], ["H", "2i", 0.1184, 0.1887, 0.6019], ["H", "2i", 0.1517, 0.2173, 0.0645], ["H", "2i", 0.1771, 0.7812, 0.9713], ["H", "2i", 0.1781, 0.4509, 0.6601], ["H", "2i", 0.3357, 0.5851, 0.1626], ["O", "2i", 0.2105, 0.129, 0.8557], ["N", "2i", 0.0238, 0.3609, 0.8971], ["I", "2i", 0.3921, 0.942, 0.7298], ["Cl", "2i", 0.4065, 0.2491, 0.3955]], "relaxed_in": "r²SCAN+rVV10", "before_relaxation": {"source": "a measured one from the Crystallography Open Database", "space_group": "P-1", "cell": {"a": 5.621, "b": 6.97, "c": 10.148, "alpha": 94.69, "beta": 105.26, "gamma": 106.88}, "sites": [["C", "2i", 0.0292, 0.3097, 0.0347], ["C", "2i", 0.0605, 0.3, 0.6632], ["C", "2i", 0.1008, 0.2606, 0.8093], ["C", "2i", 0.1338, 0.5034, 0.1428], ["H", "2i", 0.1263, 0.7319, 0.3832], ["H", "2i", 0.1269, 0.4695, 0.2316], ["H", "2i", 0.1302, 0.2141, 0.6132], ["H", "2i", 0.1399, 0.2278, 0.0569], ["H", "2i", 0.1419, 0.7672, 0.9644], ["H", "2i", 0.1513, 0.4435, 0.6642], ["H", "2i", 0.3122, 0.5718, 0.1496], ["O", "2i", 0.2151, 0.1362, 0.8529], ["N", "2i", 0.0191, 0.3604, 0.8963], ["I", "2i", 0.3946, 0.9423, 0.7259], ["Cl", "2i", 0.4119, 0.251, 0.3964]]}}, "values": {"formation_energy_eV_per_atom": -0.296, "energy_above_hull_meV_per_atom": 228, "cohesive_energy_eV_per_atom": 4.14, "band_gap_eV": 2.96, "gap_is_direct": false, "least_direct_gap_eV": 2.98, "density_g_per_cm3": 2.35, "volume_Å3_per_atom": 11.67, "magnetic_order": "none", "formation_energy_with_spin_orbit_eV_per_atom": -0.297, "band_gap_with_spin_orbit_eV": 2.89, "least_direct_gap_with_spin_orbit_eV": 2.91, "dimensions_of_bonding": 0, "is_polar": false, "nearest_neighbours_Å": {"C–H": 1.08, "C–O": 1.26, "C–N": 1.34, "O–I": 2.35, "I–Cl": 2.45}, "neighbours": {"C1 and C4": "2 H at 1.08 to 1.10 Å (108° apart), 1 N at 1.46 Å and 1 C at 1.52 Å (N–C–C 111°)", "C2": "3 H at 1.09 Å and 1 C at 1.49 Å", "C3": "1 O at 1.26 Å, 1 N at 1.34 Å and 1 C at 1.49 Å", "H1, H2, H3, H4, H5, H6 and H7": "1 C at 1.08 to 1.10 Å", "O": "1 C at 1.26 Å and 1 I at 2.35 Å (C–O–I 125°)", "N": "3 C (1 at 1.34 and 2 at 1.46 Å)", "I": "1 O at 2.35 Å and 1 Cl at 2.45 Å (O–I–Cl 178°)", "Cl": "1 I at 2.45 Å"}, "lowest_mixture_of_other_formulas": [{"formula": "NH4Cl", "space_group": "P-43m", "share_of_atoms": 0.267, "formation_energy_eV_per_atom": -0.706, "structure_is_from": "the Materials Project"}, {"formula": "C", "share_of_atoms": 0.256}, {"formula": "(H3O)Cl·2H2O", "space_group": "Cc", "share_of_atoms": 0.244, "formation_energy_eV_per_atom": -1.036, "structure_is_from": "the Materials Project"}, {"formula": "NH4I3", "space_group": "Pnma", "share_of_atoms": 0.178, "formation_energy_eV_per_atom": -0.387, "structure_is_from": "the Materials Project"}, {"formula": "CH4", "space_group": "I-43m", "share_of_atoms": 0.056, "formation_energy_eV_per_atom": -0.258, "structure_is_from": "the Materials Project"}], "energy_above_that_mixture_meV_per_atom": 228}, "measured": ["Measured at 110 K: a = 5.621 Å, b = 6.970 Å, c = 10.148 Å, α = 94.69°, β = 105.26° and γ = 106.88° (Suponitsky et al., The journal of physical chemistry. A, 2016; COD 1543603). The relaxed volume is 3.2% smaller. In the measured cell, the relaxed fractional coordinates put every atom but H within 0.07 Å of its measured place, and every H within 0.22 Å. A measured place of H is often rough, above all where it was found with X-rays, which hardly see H and put it too near the atom that it is bonded to.", "Measured: volume 12.05 Å³/atom (110 K, diffraction)."], "notes_on_the_results": {"notes": ["The strongest bonds, judged by their lengths, form separate C₈H₁₄O₂N₂I₂Cl₂ groups, and the shortest contact between those is H–O at 2.75 Å. Between atoms other than H it is C–O at 3.34 Å.", "No moments survive from a start with parallel spins.", "The band gap is indirect, from the zone-boundary point k = (0.5, 0, 0) to a point near k = (0.39, 0.21, −0.06). At their nearest, the two edges' k-points lie 0.21 Å⁻¹ apart. The least direct gap lies at the zone-boundary point k = (0.5, 0, 0). Here k is in the reciprocal axes of the conventional cell."]}, "run_times": {"relaxation_and_ground_state": ["The learned potential PET-MAD, first guess at the structure, which DFT may not use (30 atoms): 15 s on 4 vCPUs (Intel Xeon).", "r²SCAN+rVV10 single point (30 atoms, 24 k-points, spin-polarised): 8 s on 16 vCPUs (AMD EPYC).", "r²SCAN+rVV10 single point (30 atoms, 18 k-points): 11 s on 4 vCPUs (AMD EPYC).", "r²SCAN+rVV10 relaxation, 3 runs (30 atoms): from 9 s (30 k-points, 2 steps) to 25 s (24 k-points, 14 steps) on 16 vCPUs (AMD EPYC), summing to 51 s.", "r²SCAN+rVV10 single point with band energies, 3 runs (30 atoms, 30 k-points): from 10 s (bands at 55 k-points) to 14 s (bands at 112 k-points) on 16 vCPUs (AMD EPYC), summing to 35 s.", "r²SCAN+rVV10+SOC single point with band energies (30 atoms, 18 k-points, bands at 15 k-points): 16 s on 16 vCPUs (AMD EPYC).", "Together these used 31 vCPU-minutes."]}}